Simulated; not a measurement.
{"material": "amorphous Tm₀.₇La₀.₃O₁.₂₉N₀.₁₄ on GaN", "family": "amorphous insulators on GaN and silicon carbide", "design": {"channel": "GaN", "host": "Tm", "guest": "La", "share": 0.3, "nitrogen": 0.1}, "what": "one periodic stack of amorphous Tm₀.₇La₀.₃O₁.₂₉N₀.₁₄ and GaN(0001), with two interfaces", "formula": "Ga120La13Tm30H18N127O63", "method": "Quenched from the melt with the learned potential PET-MAD, and partly relaxed in r²SCAN (our DFT code) with the channel's inner planes held. The barriers use this stack's line-up, HSE06 edges for the channel, and dielectric-dependent PBE0 edges for the vibrating glass. The channel is two mirrored halves, whose backs are capped with hydrogen and face each other across a gap.", "check_against_measurements": {"summary": "Barriers for holes were compared with 18 photoemission values from three groups, mostly of simple oxides on GaN. A change of insulator within one group's values was 0.63 eV off, against 1.03 eV for predicting no change, but among the metal oxides alone it was hardly better than predicting no change. Barriers for electrons failed the same check (1.6 eV off, no better than no change), and oxynitrides, the interface's own dipole and the other properties are unchecked.", "properties": {"barrier for holes": {"bar": "missed, with an error in a change of 0.63 eV, where 0.5 was allowed and predicting no change gives 1.03", "least_change_taken_as_resolved": "0.65 eV"}}, "failed": {"barrier for electrons": "an error in a change of 1.63 eV, against a bar of 0.50 and 1.60 for predicting no change"}}, "known_limit": "Against 12 measured cases on GaN and SiC, ten of this method's conduction edges were within about 0.8 eV, as often high as low. MgO's was about 3 eV too low, and that of an oxide of Al and Ti 1.5 eV too high. So a change in the barrier for electrons between insulators was no better than predicting none. Where our DFT code holds a lanthanide's 4f shell in the core, it uses pslibrary's PAW files with an added f projector. That projector was set by agreement with VASP, so a repeat in VASP isn't wholly independent.", "caveats": ["The learned potential treated Tm as Lu. DFT has Tm with its 4f shell in the core, so the edges leave out any 4f levels.", "By our own rule, a cell is partly crystallised if its cations' strongest Bragg peak is over half a perfect crystal's. Glassy ones have 0.15 to 0.4 of it, and some lie between.", "The hybrid's gaps of these glasses can miss those of real films by about 2 eV either way. Silica's is 9.9 eV against a measured 8.9 (Afanas'ev and Stesmans, 2000), and MgO's barriers on GaN are 2.3 eV for holes and 0.1 for electrons, against a measured 1.2 and 2.8 (Supardan and colleagues, 2019)."], "quench_ps": 13.8, "partly_crystallised": false, "strongest_bragg_peak_of_the_cations": 0.203, "barriers_ev": {"electrons": 1.923, "holes": -0.888}, "r2scan_gap_at_one_k_point_ev": 0.94, "largest_force_left_ev_angstrom": 0.083, "structure_from_learned_potential": {"lattice_angstrom": [[9.567, 5.524, 0.0], [-9.567, 5.524, 0.0], [0.0, 0.0, 48.232]], "sites_fractional": [["Ga", 0.9954, 0.5013, 0.5892], ["Ga", 0.1698, 0.8408, 0.5853], ["Ga", 0.998, 0.003, 0.5807], ["Ga", 0.1653, 0.3291, 0.5824], ["Ga", 0.3268, 0.667, 0.5743], ["Ga", 0.3337, 0.1696, 0.5825], ["Ga", 0.4935, 0.5014, 0.5827], ["Ga", 0.6622, 0.8312, 0.5724], ["Ga", 0.5076, 0.0117, 0.5844], ["Ga", 0.6658, 0.343, 0.5794], ["Ga", 0.8324, 0.6673, 0.5847], ["Ga", 0.8336, 0.1706, 0.5726], ["N", 0.1602, 0.6677, 0.5701], ["N", 0.3378, 0.0021, 0.5696], ["N", 0.1659, 0.1657, 0.5675], ["N", 0.3288, 0.5009, 0.5677], ["N", 0.4968, 0.8371, 0.5691], ["N", 0.4955, 0.3378, 0.5678], ["N", 0.6656, 0.666, 0.5685], ["N", 0.8279, 0.9998, 0.5662], ["N", 0.6677, 0.1733, 0.5671], ["N", 0.838, 0.5071, 0.5689], ["N", 0.9987, 0.8345, 0.57], ["N", 0.002, 0.3383, 0.5695], ["Ga", 0.1619, 0.6667, 0.5284], ["Ga", 0.3329, 1.0, 0.5289], ["Ga", 0.1676, 0.1667, 0.5277], ["Ga", 0.3332, 0.4981, 0.527], ["Ga", 0.4986, 0.8354, 0.5262], ["Ga", 0.4984, 0.333, 0.5277], ["Ga", 0.6673, 0.6629, 0.5272], ["Ga", 0.8354, 0.0005, 0.5252], ["Ga", 0.6643, 0.1674, 0.5265], ["Ga", 0.8353, 0.5016, 0.5287], ["Ga", 0.9999, 0.8325, 0.529], ["Ga", 0.0038, 0.3381, 0.5279], ["N", 0.0, 0.5, 0.5146], ["N", 0.1667, 0.8333, 0.5146], ["N", 0.0, 0.0, 0.5146], ["N", 0.1667, 0.3333, 0.5146], ["N", 0.3333, 0.6667, 0.5146], ["N", 0.3333, 0.1667, 0.5146], ["N", 0.5, 0.5, 0.5146], ["N", 0.6667, 0.8333, 0.5146], ["N", 0.5, 0.0, 0.5146], ["N", 0.6667, 0.3333, 0.5146], ["N", 0.8333, 0.6667, 0.5146], ["N", 0.8333, 0.1667, 0.5146], ["Ga", 0.0, 0.5, 0.474], ["Ga", 0.1667, 0.8333, 0.474], ["Ga", 0.0, 0.0, 0.474], ["Ga", 0.1667, 0.3333, 0.474], ["Ga", 0.3333, 0.6667, 0.474], ["Ga", 0.3333, 0.1667, 0.474], ["Ga", 0.5, 0.5, 0.474], ["Ga", 0.6667, 0.8333, 0.474], ["Ga", 0.5, 0.0, 0.474], ["Ga", 0.6667, 0.3333, 0.474], ["Ga", 0.8333, 0.6667, 0.474], ["Ga", 0.8333, 0.1667, 0.474], ["N", 0.1667, 0.6667, 0.4608], ["N", 0.3333, 1.0, 0.4608], ["N", 0.1667, 0.1667, 0.4608], ["N", 0.3333, 0.5, 0.4608], ["N", 0.5, 0.8333, 0.4608], ["N", 0.5, 0.3333, 0.4608], ["N", 0.6667, 0.6667, 0.4608], ["N", 0.8333, 1.0, 0.4608], ["N", 0.6667, 0.1667, 0.4608], ["N", 0.8333, 0.5, 0.4608], ["N", 0.0, 0.8333, 0.4608], ["N", 1.0, 0.3333, 0.4608], ["Ga", 0.1667, 0.6667, 0.4202], ["Ga", 0.3333, 1.0, 0.4202], ["Ga", 0.1667, 0.1667, 0.4202], ["Ga", 0.3333, 0.5, 0.4202], ["Ga", 0.5, 0.8333, 0.4202], ["Ga", 0.5, 0.3333, 0.4202], ["Ga", 0.6667, 0.6667, 0.4202], ["Ga", 0.8333, 1.0, 0.4202], ["Ga", 0.6667, 0.1667, 0.4202], ["Ga", 0.8333, 0.5, 0.4202], ["Ga", 0.0, 0.8333, 0.4202], ["Ga", 1.0, 0.3333, 0.4202], ["N", 0.0, 0.5, 0.4069], ["N", 0.1667, 0.8333, 0.4069], ["N", 0.0, 0.0, 0.4069], ["N", 0.1667, 0.3333, 0.4069], ["N", 0.3333, 0.6667, 0.4069], ["N", 0.3333, 0.1667, 0.4069], ["N", 0.5, 0.5, 0.4069], ["N", 0.6667, 0.8333, 0.4069], ["N", 0.5, 0.0, 0.4069], ["N", 0.6667, 0.3333, 0.4069], ["N", 0.8333, 0.6667, 0.4069], ["N", 0.8333, 0.1667, 0.4069], ["Ga", 0.0, 0.5, 0.3663], ["Ga", 0.1667, 0.8333, 0.3663], ["Ga", 0.0, 0.0, 0.3663], ["Ga", 0.1667, 0.3333, 0.3663], ["Ga", 0.3333, 0.6667, 0.3663], ["Ga", 0.3333, 0.1667, 0.3663], ["Ga", 0.5, 0.5, 0.3663], ["Ga", 0.6667, 0.8333, 0.3663], ["Ga", 0.5, 0.0, 0.3663], ["Ga", 0.6667, 0.3333, 0.3663], ["Ga", 0.8333, 0.6667, 0.3663], ["Ga", 0.8333, 0.1667, 0.3663], ["N", 0.1667, 0.6667, 0.3531], ["N", 0.3333, 1.0, 0.3531], ["N", 0.1667, 0.1667, 0.3531], ["N", 0.3333, 0.5, 0.3531], ["N", 0.5, 0.8333, 0.3531], ["N", 0.5, 0.3333, 0.3531], ["N", 0.6667, 0.6667, 0.3531], ["N", 0.8333, 1.0, 0.3531], ["N", 0.6667, 0.1667, 0.3531], ["N", 0.8333, 0.5, 0.3531], ["N", 0.0, 0.8333, 0.3531], ["N", 1.0, 0.3333, 0.3531], ["H", 0.3333, 1.0, 0.3319], ["H", 0.1667, 0.1667, 0.3319], ["H", 0.3333, 0.5, 0.3319], ["H", 0.5, 0.8333, 0.3319], ["H", 0.6667, 0.6667, 0.3319], ["H", 0.6667, 0.1667, 0.3319], ["H", 0.8333, 0.5, 0.3319], ["H", 0.0, 0.8333, 0.3319], ["H", 1.0, 0.3333, 0.3319], ["Ga", 0.9992, 0.4947, 0.9991], ["Ga", 0.1654, 0.842, 0.0094], ["Ga", 0.0048, 0.9901, 0.9976], ["Ga", 0.1487, 0.3167, 0.9958], ["Ga", 0.338, 0.679, 0.9997], ["Ga", 0.3362, 0.1703, 0.9957], ["Ga", 0.4879, 0.5061, 0.0005], ["Ga", 0.6743, 0.8326, 0.999], ["Ga", 0.5223, 0.0107, 0.9984], ["Ga", 0.6654, 0.3335, 0.0088], ["Ga", 0.8244, 0.6574, 0.9996], ["Ga", 0.8074, 0.1487, 0.0009], ["N", 0.1646, 0.6691, 0.0131], ["N", 0.3433, 0.0054, 0.0107], ["N", 0.1692, 0.1631, 0.012], ["N", 0.3156, 0.4971, 0.0121], ["N", 0.5083, 0.8372, 0.0134], ["N", 0.498, 0.3384, 0.0119], ["N", 0.6621, 0.6628, 0.0137], ["N", 0.8399, 0.9979, 0.0126], ["N", 0.6618, 0.1707, 0.0189], ["N", 0.8357, 0.4987, 0.0138], ["N", 0.9893, 0.8219, 0.0159], ["N", 0.9861, 0.3222, 0.0118], ["Ga", 0.1667, 0.6645, 0.0544], ["Ga", 0.3389, 0.0047, 0.0537], ["Ga", 0.1665, 0.1665, 0.0525], ["Ga", 0.3294, 0.4988, 0.053], ["Ga", 0.5018, 0.8339, 0.0536], ["Ga", 0.4973, 0.3339, 0.0541], ["Ga", 0.6661, 0.6668, 0.0538], ["Ga", 0.8346, 0.9994, 0.0532], ["Ga", 0.667, 0.1659, 0.0572], ["Ga", 0.8361, 0.5022, 0.0547], ["Ga", 0.9963, 0.8327, 0.0555], ["Ga", 0.9985, 0.3311, 0.0528], ["N", 0.0, 0.5, 0.0671], ["N", 0.1667, 0.8333, 0.0671], ["N", 0.0, 0.0, 0.0671], ["N", 0.1667, 0.3333, 0.0671], ["N", 0.3333, 0.6667, 0.0671], ["N", 0.3333, 0.1667, 0.0671], ["N", 0.5, 0.5, 0.0671], ["N", 0.6667, 0.8333, 0.0671], ["N", 0.5, 0.0, 0.0671], ["N", 0.6667, 0.3333, 0.0671], ["N", 0.8333, 0.6667, 0.0671], ["N", 0.8333, 0.1667, 0.0671], ["Ga", 0.0, 0.5, 0.1077], ["Ga", 0.1667, 0.8333, 0.1077], ["Ga", 0.0, 0.0, 0.1077], ["Ga", 0.1667, 0.3333, 0.1077], ["Ga", 0.3333, 0.6667, 0.1077], ["Ga", 0.3333, 0.1667, 0.1077], ["Ga", 0.5, 0.5, 0.1077], ["Ga", 0.6667, 0.8333, 0.1077], ["Ga", 0.5, 0.0, 0.1077], ["Ga", 0.6667, 0.3333, 0.1077], ["Ga", 0.8333, 0.6667, 0.1077], ["Ga", 0.8333, 0.1667, 0.1077], ["N", 0.1667, 0.6667, 0.121], ["N", 0.3333, 1.0, 0.121], ["N", 0.1667, 0.1667, 0.121], ["N", 0.3333, 0.5, 0.121], ["N", 0.5, 0.8333, 0.121], ["N", 0.5, 0.3333, 0.121], ["N", 0.6667, 0.6667, 0.121], ["N", 0.8333, 1.0, 0.121], ["N", 0.6667, 0.1667, 0.121], ["N", 0.8333, 0.5, 0.121], ["N", 0.0, 0.8333, 0.121], ["N", 1.0, 0.3333, 0.121], ["Ga", 0.1667, 0.6667, 0.1615], ["Ga", 0.3333, 1.0, 0.1615], ["Ga", 0.1667, 0.1667, 0.1615], ["Ga", 0.3333, 0.5, 0.1615], ["Ga", 0.5, 0.8333, 0.1615], ["Ga", 0.5, 0.3333, 0.1615], ["Ga", 0.6667, 0.6667, 0.1615], ["Ga", 0.8333, 1.0, 0.1615], ["Ga", 0.6667, 0.1667, 0.1615], ["Ga", 0.8333, 0.5, 0.1615], ["Ga", 0.0, 0.8333, 0.1615], ["Ga", 1.0, 0.3333, 0.1615], ["N", 0.0, 0.5, 0.1748], ["N", 0.1667, 0.8333, 0.1748], ["N", 0.0, 0.0, 0.1748], ["N", 0.1667, 0.3333, 0.1748], ["N", 0.3333, 0.6667, 0.1748], ["N", 0.3333, 0.1667, 0.1748], ["N", 0.5, 0.5, 0.1748], ["N", 0.6667, 0.8333, 0.1748], ["N", 0.5, 0.0, 0.1748], ["N", 0.6667, 0.3333, 0.1748], ["N", 0.8333, 0.6667, 0.1748], ["N", 0.8333, 0.1667, 0.1748], ["Ga", 0.0, 0.5, 0.2154], ["Ga", 0.1667, 0.8333, 0.2154], ["Ga", 0.0, 0.0, 0.2154], ["Ga", 0.1667, 0.3333, 0.2154], ["Ga", 0.3333, 0.6667, 0.2154], ["Ga", 0.3333, 0.1667, 0.2154], ["Ga", 0.5, 0.5, 0.2154], ["Ga", 0.6667, 0.8333, 0.2154], ["Ga", 0.5, 0.0, 0.2154], ["Ga", 0.6667, 0.3333, 0.2154], ["Ga", 0.8333, 0.6667, 0.2154], ["Ga", 0.8333, 0.1667, 0.2154], ["N", 0.1667, 0.6667, 0.2287], ["N", 0.3333, 1.0, 0.2287], ["N", 0.1667, 0.1667, 0.2287], ["N", 0.3333, 0.5, 0.2287], ["N", 0.5, 0.8333, 0.2287], ["N", 0.5, 0.3333, 0.2287], ["N", 0.6667, 0.6667, 0.2287], ["N", 0.8333, 1.0, 0.2287], ["N", 0.6667, 0.1667, 0.2287], ["N", 0.8333, 0.5, 0.2287], ["N", 0.0, 0.8333, 0.2287], ["N", 1.0, 0.3333, 0.2287], ["H", 0.3333, 1.0, 0.2498], ["H", 0.1667, 0.1667, 0.2498], ["H", 0.3333, 0.5, 0.2498], ["H", 0.5, 0.8333, 0.2498], ["H", 0.6667, 0.6667, 0.2498], ["H", 0.6667, 0.1667, 0.2498], ["H", 0.8333, 0.5, 0.2498], ["H", 0.0, 0.8333, 0.2498], ["H", 1.0, 0.3333, 0.2498], ["O", 0.5404, 0.4919, 0.7319], ["Tm", 0.9309, 0.7132, 0.8216], ["O", 0.4857, 0.5246, 0.6197], ["Tm", 0.1413, 0.118, 0.6436], ["O", 0.9517, 0.1658, 0.8476], ["Tm", 0.9496, 0.219, 0.696], ["O", 0.9168, 0.8818, 0.8488], ["O", 0.556, 0.7429, 0.6635], ["O", 0.6994, 0.8271, 0.9609], ["O", 0.3516, 0.739, 0.9628], ["O", 0.2973, 0.2914, 0.7657], ["O", 0.7405, 0.5843, 0.6834], ["Tm", 0.574, 0.6284, 0.6975], ["O", 0.7774, 0.0685, 0.6711], ["O", 0.836, 0.3347, 0.7067], ["O", 0.0097, 0.0005, 0.9055], ["Tm", 0.3523, 0.7841, 0.8661], ["Tm", 0.4293, 0.0835, 0.6481], ["O", 0.4603, 0.5212, 0.963], ["O", 0.6549, 0.8435, 0.7829], ["O", 0.9603, 0.0232, 0.6164], ["Tm", 0.6589, 0.3805, 0.7071], ["N", 0.6689, 0.0808, 0.9692], ["O", 0.4173, 0.5196, 0.8444], ["O", 0.6042, 0.2812, 0.6668], ["Tm", 0.5353, 0.7248, 0.817], ["O", 0.5974, 0.81, 0.8575], ["O", 0.1597, 0.3985, 0.7296], ["La", 0.8896, 0.2474, 0.9393], ["O", 0.8103, 0.665, 0.6232], ["O", 0.6145, 0.1483, 0.7793], ["N", 0.1372, 0.2636, 0.6747], ["O", 0.4211, 0.9387, 0.6794], ["Tm", 0.9256, 0.7927, 0.704], ["Tm", 0.751, 0.2061, 0.7448], ["La", 0.7813, 0.8694, 0.6454], ["O", 0.4862, 0.2631, 0.8118], ["O", 0.2269, 0.1766, 0.837], ["O", 0.9972, 0.5836, 0.8026], ["Tm", 0.0726, 0.2689, 0.7669], ["O", 0.7061, 0.4069, 0.7566], ["La", 0.2834, 0.4817, 0.6515], ["Tm", 0.0295, 0.563, 0.888], ["O", 0.2158, 0.8175, 0.7432], ["O", 0.6285, 0.9875, 0.7351], ["O", 0.0261, 0.3753, 0.9015], ["O", 0.1026, 0.9127, 0.8102], ["Tm", 0.112, 0.9248, 0.7639], ["O", 0.4595, 0.7372, 0.9061], ["Tm", 0.2444, 0.9091, 0.7019], ["Tm", 0.009, 0.6926, 0.6468], ["Tm", 0.7982, 0.9296, 0.7503], ["O", 0.7958, 0.6164, 0.9623], ["O", 0.49, 0.5572, 0.7863], ["Tm", 0.5762, 0.8909, 0.9402], ["Tm", 0.367, 0.5272, 0.7491], ["O", 0.99, 0.7326, 0.9137], ["O", 0.7508, 0.8325, 0.7092], ["La", 0.1669, 0.3502, 0.8623], ["O", 0.9948, 0.0486, 0.7778], ["O", 0.9082, 0.1416, 0.736], ["N", 0.0657, 0.7026, 0.6923], ["O", 0.0202, 0.5071, 0.9607], ["La", 0.772, 0.3677, 0.8026], ["N", 0.9825, 0.4905, 0.628], ["O", 0.9705, 0.6655, 0.86], ["N", 0.1021, 0.2735, 0.9575], ["O", 0.1752, 0.8444, 0.6229], ["O", 0.7335, 0.5619, 0.8079], ["Tm", 0.1533, 0.1237, 0.9395], ["O", 0.3734, 0.4309, 0.9057], ["La", 0.0806, 0.576, 0.7339], ["Tm", 0.6863, 0.5889, 0.767], ["O", 0.1809, 0.3183, 0.6192], ["La", 0.5593, 0.4418, 0.9367], ["La", 0.2845, 0.2409, 0.7073], ["O", 0.6583, 0.3475, 0.6167], ["Tm", 0.6137, 0.4721, 0.644], ["N", 0.0466, 0.9338, 0.963], ["La", 0.4392, 0.8853, 0.7686], ["Tm", 0.1841, 0.5851, 0.8098], ["Tm", 0.3187, 0.0453, 0.8244], ["La", 0.2693, 0.5268, 0.9345], ["O", 0.4446, 0.6933, 0.7194], ["O", 0.165, 0.3743, 0.8096], ["O", 0.7398, 0.0422, 0.915], ["Tm", 0.3698, 0.3715, 0.8107], ["O", 0.3283, 0.1608, 0.6201], ["O", 0.1777, 0.572, 0.8576], ["O", 0.2047, 0.6888, 0.9105], ["O", 0.5668, 0.0474, 0.6203], ["O", 0.2703, 0.0814, 0.6742], ["Tm", 0.4721, 0.2266, 0.7662], ["La", 0.7821, 0.2696, 0.6421], ["Tm", 0.5262, 0.621, 0.8825], ["O", 0.3603, 0.199, 0.9575], ["O", 0.327, 0.0243, 0.7795], ["Tm", 0.0623, 0.8709, 0.8782], ["O", 0.4781, 0.1972, 0.7228], ["N", 0.378, 0.7901, 0.8191], ["Tm", 0.5765, 0.902, 0.6939], ["O", 0.6837, 0.639, 0.909], ["O", 0.2753, 0.9307, 0.8652], ["O", 0.1118, 0.9877, 0.7221], ["O", 0.9722, 0.8861, 0.6642], ["O", 0.9216, 0.3372, 0.7721], ["La", 0.1261, 0.7461, 0.949], ["Tm", 0.8507, 0.7943, 0.9363], ["Tm", 0.0235, 0.0558, 0.8209], ["O", 0.4419, 0.4347, 0.6753], ["O", 0.8823, 0.7649, 0.753], ["O", 0.2583, 0.6187, 0.7683], ["La", 0.8091, 0.9863, 0.8754]]}, "structure_after_r2scan": {"lattice_angstrom": [[9.567, 5.524, 0.0], [-9.567, 5.524, 0.0], [0.0, 0.0, 48.232]], "sites_fractional": [["Ga", 0.9966, 0.4987, 0.5888], ["Ga", 0.1719, 0.8378, 0.5849], ["Ga", 0.9999, 0.0009, 0.581], ["Ga", 0.1665, 0.3254, 0.5824], ["Ga", 0.3281, 0.6642, 0.5751], ["Ga", 0.3363, 0.1667, 0.5827], ["Ga", 0.4967, 0.498, 0.5825], ["Ga", 0.6641, 0.8296, 0.574], ["Ga", 0.51, 0.0092, 0.5845], ["Ga", 0.6672, 0.3386, 0.5802], ["Ga", 0.8356, 0.6662, 0.5847], ["Ga", 0.8332, 0.1667, 0.5738], ["N", 0.1619, 0.6649, 0.5695], ["N", 0.3404, 0.9996, 0.5692], ["N", 0.1681, 0.1625, 0.5673], ["N", 0.3313, 0.499, 0.5679], ["N", 0.4983, 0.8343, 0.5689], ["N", 0.4979, 0.335, 0.5677], ["N", 0.6678, 0.665, 0.5684], ["N", 0.8294, 0.9975, 0.5663], ["N", 0.6689, 0.1709, 0.5667], ["N", 0.8378, 0.5042, 0.5689], ["N", 0.0008, 0.8332, 0.5696], ["N", 0.0025, 0.3341, 0.5693], ["Ga", 0.1625, 0.6664, 0.5286], ["Ga", 0.3334, 0.9998, 0.5291], ["Ga", 0.1678, 0.1661, 0.5279], ["Ga", 0.3333, 0.4981, 0.5275], ["Ga", 0.4989, 0.8352, 0.5269], ["Ga", 0.4988, 0.3326, 0.5281], ["Ga", 0.6676, 0.6634, 0.5277], ["Ga", 0.835, 0.0002, 0.5258], ["Ga", 0.6649, 0.1675, 0.5269], ["Ga", 0.8349, 0.5012, 0.5291], ["Ga", 0.0001, 0.8324, 0.5292], ["Ga", 0.0032, 0.3373, 0.5283], ["N", 0.0, 0.5, 0.5146], ["N", 0.1667, 0.8333, 0.5146], ["N", 0.0, 0.0, 0.5146], ["N", 0.1667, 0.3333, 0.5146], ["N", 0.3333, 0.6667, 0.5146], ["N", 0.3333, 0.1667, 0.5146], ["N", 0.5, 0.5, 0.5146], ["N", 0.6667, 0.8333, 0.5146], ["N", 0.5, 0.0, 0.5146], ["N", 0.6667, 0.3333, 0.5146], ["N", 0.8333, 0.6667, 0.5146], ["N", 0.8333, 0.1667, 0.5146], ["Ga", 0.0, 0.5, 0.474], ["Ga", 0.1667, 0.8333, 0.474], ["Ga", 0.0, 0.0, 0.474], ["Ga", 0.1667, 0.3333, 0.474], ["Ga", 0.3333, 0.6667, 0.474], ["Ga", 0.3333, 0.1667, 0.474], ["Ga", 0.5, 0.5, 0.474], ["Ga", 0.6667, 0.8333, 0.474], ["Ga", 0.5, 0.0, 0.474], ["Ga", 0.6667, 0.3333, 0.474], ["Ga", 0.8333, 0.6667, 0.474], ["Ga", 0.8333, 0.1667, 0.474], ["N", 0.1667, 0.6667, 0.4608], ["N", 0.3333, 1.0, 0.4608], ["N", 0.1667, 0.1667, 0.4608], ["N", 0.3333, 0.5, 0.4608], ["N", 0.5, 0.8333, 0.4608], ["N", 0.5, 0.3333, 0.4608], ["N", 0.6667, 0.6667, 0.4608], ["N", 0.8333, 1.0, 0.4608], ["N", 0.6667, 0.1667, 0.4608], ["N", 0.8333, 0.5, 0.4608], ["N", 0.0, 0.8333, 0.4608], ["N", 1.0, 0.3333, 0.4608], ["Ga", 0.1667, 0.6667, 0.4202], ["Ga", 0.3333, 1.0, 0.4202], ["Ga", 0.1667, 0.1667, 0.4202], ["Ga", 0.3333, 0.5, 0.4202], ["Ga", 0.5, 0.8333, 0.4202], ["Ga", 0.5, 0.3333, 0.4202], ["Ga", 0.6667, 0.6667, 0.4202], ["Ga", 0.8333, 1.0, 0.4202], ["Ga", 0.6667, 0.1667, 0.4202], ["Ga", 0.8333, 0.5, 0.4202], ["Ga", 0.0, 0.8333, 0.4202], ["Ga", 1.0, 0.3333, 0.4202], ["N", 0.0, 0.5, 0.4069], ["N", 0.1667, 0.8333, 0.4069], ["N", 0.0, 0.0, 0.4069], ["N", 0.1667, 0.3333, 0.4069], ["N", 0.3333, 0.6667, 0.4069], ["N", 0.3333, 0.1667, 0.4069], ["N", 0.5, 0.5, 0.4069], ["N", 0.6667, 0.8333, 0.4069], ["N", 0.5, 0.0, 0.4069], ["N", 0.6667, 0.3333, 0.4069], ["N", 0.8333, 0.6667, 0.4069], ["N", 0.8333, 0.1667, 0.4069], ["Ga", 0.0, 0.5, 0.3663], ["Ga", 0.1667, 0.8333, 0.3663], ["Ga", 0.0, 0.0, 0.3663], ["Ga", 0.1667, 0.3333, 0.3663], ["Ga", 0.3333, 0.6667, 0.3663], ["Ga", 0.3333, 0.1667, 0.3663], ["Ga", 0.5, 0.5, 0.3663], ["Ga", 0.6667, 0.8333, 0.3663], ["Ga", 0.5, 0.0, 0.3663], ["Ga", 0.6667, 0.3333, 0.3663], ["Ga", 0.8333, 0.6667, 0.3663], ["Ga", 0.8333, 0.1667, 0.3663], ["N", 0.1667, 0.6667, 0.3531], ["N", 0.3333, 1.0, 0.3531], ["N", 0.1667, 0.1667, 0.3531], ["N", 0.3333, 0.5, 0.3531], ["N", 0.5, 0.8333, 0.3531], ["N", 0.5, 0.3333, 0.3531], ["N", 0.6667, 0.6667, 0.3531], ["N", 0.8333, 1.0, 0.3531], ["N", 0.6667, 0.1667, 0.3531], ["N", 0.8333, 0.5, 0.3531], ["N", 0.0, 0.8333, 0.3531], ["N", 1.0, 0.3333, 0.3531], ["H", 0.3333, 1.0, 0.3319], ["H", 0.1667, 0.1667, 0.3319], ["H", 0.3333, 0.5, 0.3319], ["H", 0.5, 0.8333, 0.3319], ["H", 0.6667, 0.6667, 0.3319], ["H", 0.6667, 0.1667, 0.3319], ["H", 0.8333, 0.5, 0.3319], ["H", 0.0, 0.8333, 0.3319], ["H", 1.0, 0.3333, 0.3319], ["Ga", 0.0034, 0.497, 0.9984], ["Ga", 0.1559, 0.8547, 0.0023], ["Ga", 0.0073, 0.9909, 0.9988], ["Ga", 0.1507, 0.3149, 0.9962], ["Ga", 0.3394, 0.6818, 0.9997], ["Ga", 0.3425, 0.1714, 0.9971], ["Ga", 0.4899, 0.5064, 0.0006], ["Ga", 0.6791, 0.8331, 0.999], ["Ga", 0.5235, 0.0118, 0.9982], ["Ga", 0.6685, 0.3347, 0.0088], ["Ga", 0.8244, 0.6553, 0.0005], ["Ga", 0.8091, 0.1513, 0.0008], ["N", 0.1654, 0.678, 0.0111], ["N", 0.3437, 0.0048, 0.0111], ["N", 0.1727, 0.163, 0.0127], ["N", 0.3174, 0.4988, 0.0119], ["N", 0.5122, 0.8388, 0.0131], ["N", 0.5016, 0.3408, 0.0126], ["N", 0.6621, 0.6625, 0.0139], ["N", 0.8421, 0.0008, 0.0126], ["N", 0.6632, 0.171, 0.0188], ["N", 0.8394, 0.4983, 0.0141], ["N", 0.9823, 0.8215, 0.0169], ["N", 0.9893, 0.3237, 0.0118], ["Ga", 0.1664, 0.6683, 0.0527], ["Ga", 0.3366, 0.0018, 0.0527], ["Ga", 0.1672, 0.1665, 0.0529], ["Ga", 0.3292, 0.4993, 0.0527], ["Ga", 0.5023, 0.8343, 0.0533], ["Ga", 0.4975, 0.3339, 0.0542], ["Ga", 0.6664, 0.667, 0.0538], ["Ga", 0.8352, 0.9996, 0.0532], ["Ga", 0.6664, 0.1655, 0.0571], ["Ga", 0.8368, 0.5023, 0.0547], ["Ga", 0.9975, 0.8324, 0.0555], ["Ga", 0.9987, 0.3317, 0.0526], ["N", 0.0, 0.5, 0.0671], ["N", 0.1667, 0.8333, 0.0671], ["N", 0.0, 0.0, 0.0671], ["N", 0.1667, 0.3333, 0.0671], ["N", 0.3333, 0.6667, 0.0671], ["N", 0.3333, 0.1667, 0.0671], ["N", 0.5, 0.5, 0.0671], ["N", 0.6667, 0.8333, 0.0671], ["N", 0.5, 0.0, 0.0671], ["N", 0.6667, 0.3333, 0.0671], ["N", 0.8333, 0.6667, 0.0671], ["N", 0.8333, 0.1667, 0.0671], ["Ga", 0.0, 0.5, 0.1077], ["Ga", 0.1667, 0.8333, 0.1077], ["Ga", 0.0, 0.0, 0.1077], ["Ga", 0.1667, 0.3333, 0.1077], ["Ga", 0.3333, 0.6667, 0.1077], ["Ga", 0.3333, 0.1667, 0.1077], ["Ga", 0.5, 0.5, 0.1077], ["Ga", 0.6667, 0.8333, 0.1077], ["Ga", 0.5, 0.0, 0.1077], ["Ga", 0.6667, 0.3333, 0.1077], ["Ga", 0.8333, 0.6667, 0.1077], ["Ga", 0.8333, 0.1667, 0.1077], ["N", 0.1667, 0.6667, 0.121], ["N", 0.3333, 1.0, 0.121], ["N", 0.1667, 0.1667, 0.121], ["N", 0.3333, 0.5, 0.121], ["N", 0.5, 0.8333, 0.121], ["N", 0.5, 0.3333, 0.121], ["N", 0.6667, 0.6667, 0.121], ["N", 0.8333, 1.0, 0.121], ["N", 0.6667, 0.1667, 0.121], ["N", 0.8333, 0.5, 0.121], ["N", 0.0, 0.8333, 0.121], ["N", 1.0, 0.3333, 0.121], ["Ga", 0.1667, 0.6667, 0.1615], ["Ga", 0.3333, 1.0, 0.1615], ["Ga", 0.1667, 0.1667, 0.1615], ["Ga", 0.3333, 0.5, 0.1615], ["Ga", 0.5, 0.8333, 0.1615], ["Ga", 0.5, 0.3333, 0.1615], ["Ga", 0.6667, 0.6667, 0.1615], ["Ga", 0.8333, 1.0, 0.1615], ["Ga", 0.6667, 0.1667, 0.1615], ["Ga", 0.8333, 0.5, 0.1615], ["Ga", 0.0, 0.8333, 0.1615], ["Ga", 1.0, 0.3333, 0.1615], ["N", 0.0, 0.5, 0.1748], ["N", 0.1667, 0.8333, 0.1748], ["N", 0.0, 0.0, 0.1748], ["N", 0.1667, 0.3333, 0.1748], ["N", 0.3333, 0.6667, 0.1748], ["N", 0.3333, 0.1667, 0.1748], ["N", 0.5, 0.5, 0.1748], ["N", 0.6667, 0.8333, 0.1748], ["N", 0.5, 0.0, 0.1748], ["N", 0.6667, 0.3333, 0.1748], ["N", 0.8333, 0.6667, 0.1748], ["N", 0.8333, 0.1667, 0.1748], ["Ga", 0.0, 0.5, 0.2154], ["Ga", 0.1667, 0.8333, 0.2154], ["Ga", 0.0, 0.0, 0.2154], ["Ga", 0.1667, 0.3333, 0.2154], ["Ga", 0.3333, 0.6667, 0.2154], ["Ga", 0.3333, 0.1667, 0.2154], ["Ga", 0.5, 0.5, 0.2154], ["Ga", 0.6667, 0.8333, 0.2154], ["Ga", 0.5, 0.0, 0.2154], ["Ga", 0.6667, 0.3333, 0.2154], ["Ga", 0.8333, 0.6667, 0.2154], ["Ga", 0.8333, 0.1667, 0.2154], ["N", 0.1667, 0.6667, 0.2287], ["N", 0.3333, 1.0, 0.2287], ["N", 0.1667, 0.1667, 0.2287], ["N", 0.3333, 0.5, 0.2287], ["N", 0.5, 0.8333, 0.2287], ["N", 0.5, 0.3333, 0.2287], ["N", 0.6667, 0.6667, 0.2287], ["N", 0.8333, 1.0, 0.2287], ["N", 0.6667, 0.1667, 0.2287], ["N", 0.8333, 0.5, 0.2287], ["N", 0.0, 0.8333, 0.2287], ["N", 1.0, 0.3333, 0.2287], ["H", 0.3333, 1.0, 0.2498], ["H", 0.1667, 0.1667, 0.2498], ["H", 0.3333, 0.5, 0.2498], ["H", 0.5, 0.8333, 0.2498], ["H", 0.6667, 0.6667, 0.2498], ["H", 0.6667, 0.1667, 0.2498], ["H", 0.8333, 0.5, 0.2498], ["H", 0.0, 0.8333, 0.2498], ["H", 1.0, 0.3333, 0.2498], ["O", 0.5577, 0.492, 0.7324], ["Tm", 0.9416, 0.7096, 0.8215], ["O", 0.4962, 0.5166, 0.6194], ["Tm", 0.1508, 0.1039, 0.6439], ["O", 0.9628, 0.1554, 0.8501], ["Tm", 0.981, 0.2386, 0.6981], ["O", 0.932, 0.8772, 0.8502], ["O", 0.5696, 0.7449, 0.664], ["O", 0.7215, 0.8327, 0.9611], ["O", 0.3667, 0.7356, 0.9622], ["O", 0.3083, 0.2848, 0.7649], ["O", 0.7613, 0.5905, 0.6824], ["Tm", 0.5911, 0.6291, 0.6978], ["O", 0.7952, 0.079, 0.673], ["O", 0.8584, 0.3461, 0.709], ["O", 0.015, 0.9804, 0.9091], ["Tm", 0.371, 0.7756, 0.8647], ["Tm", 0.4561, 0.0958, 0.6491], ["O", 0.4677, 0.5141, 0.9629], ["O", 0.704, 0.8072, 0.7847], ["O", 0.9626, 0.0214, 0.6164], ["Tm", 0.6804, 0.3889, 0.7088], ["N", 0.6722, 0.0824, 0.969], ["O", 0.4304, 0.513, 0.8446], ["O", 0.6295, 0.2897, 0.668], ["Tm", 0.5535, 0.7149, 0.8172], ["O", 0.6034, 0.8007, 0.8588], ["O", 0.1646, 0.3906, 0.7281], ["La", 0.9012, 0.2409, 0.9389], ["O", 0.8171, 0.6625, 0.6227], ["O", 0.6268, 0.1455, 0.7803], ["N", 0.1562, 0.2574, 0.6742], ["O", 0.4453, 0.9471, 0.6796], ["Tm", 0.9426, 0.7915, 0.7043], ["Tm", 0.7604, 0.1993, 0.7455], ["La", 0.7964, 0.8771, 0.6488], ["O", 0.4958, 0.2571, 0.8123], ["O", 0.2385, 0.168, 0.8388], ["O", 0.0106, 0.5839, 0.8014], ["Tm", 0.0844, 0.2632, 0.7668], ["O", 0.7223, 0.4072, 0.7576], ["La", 0.3017, 0.4713, 0.6508], ["Tm", 0.0457, 0.5562, 0.8874], ["O", 0.2277, 0.8135, 0.7436], ["O", 0.644, 0.9745, 0.7389], ["O", 0.0455, 0.3703, 0.9025], ["O", 0.116, 0.9111, 0.8107], ["Tm", 0.1266, 0.9248, 0.7639], ["O", 0.4799, 0.7209, 0.9084], ["Tm", 0.2613, 0.9034, 0.7017], ["Tm", 0.0139, 0.6896, 0.6476], ["Tm", 0.8179, 0.926, 0.7499], ["O", 0.7917, 0.6019, 0.9637], ["O", 0.489, 0.5487, 0.7862], ["Tm", 0.5872, 0.8853, 0.9403], ["Tm", 0.3741, 0.5209, 0.748], ["O", 0.0042, 0.7196, 0.9138], ["O", 0.771, 0.8382, 0.7071], ["La", 0.1807, 0.3407, 0.8629], ["O", 0.0105, 0.0448, 0.7774], ["O", 0.9217, 0.1389, 0.7359], ["N", 0.0777, 0.698, 0.6928], ["O", 0.0269, 0.4985, 0.96], ["La", 0.7802, 0.3637, 0.8026], ["N", 0.984, 0.4842, 0.6271], ["O", 0.9881, 0.6624, 0.8597], ["N", 0.1088, 0.2581, 0.9583], ["O", 0.1758, 0.8343, 0.622], ["O", 0.7399, 0.5569, 0.8092], ["Tm", 0.168, 0.1129, 0.9412], ["O", 0.3874, 0.4176, 0.9061], ["La", 0.0746, 0.5687, 0.7361], ["Tm", 0.6976, 0.5987, 0.7689], ["O", 0.1882, 0.3095, 0.6184], ["La", 0.5682, 0.4267, 0.9383], ["La", 0.3017, 0.2361, 0.7072], ["O", 0.6566, 0.3312, 0.6172], ["Tm", 0.6327, 0.4734, 0.6443], ["N", 0.085, 0.9208, 0.9674], ["La", 0.4381, 0.875, 0.7687], ["Tm", 0.1912, 0.5722, 0.8095], ["Tm", 0.3335, 0.0416, 0.8247], ["La", 0.2859, 0.5176, 0.9339], ["O", 0.4655, 0.6966, 0.7205], ["O", 0.1706, 0.356, 0.8105], ["O", 0.7435, 0.0421, 0.9142], ["Tm", 0.3783, 0.3636, 0.8107], ["O", 0.3374, 0.1511, 0.6198], ["O", 0.1906, 0.5623, 0.857], ["O", 0.2282, 0.6855, 0.9082], ["O", 0.5794, 0.0401, 0.6195], ["O", 0.2888, 0.0788, 0.6738], ["Tm", 0.4861, 0.2257, 0.7661], ["La", 0.7992, 0.2672, 0.6437], ["Tm", 0.5424, 0.6078, 0.8828], ["O", 0.3745, 0.1982, 0.9588], ["O", 0.3404, 0.0212, 0.7798], ["Tm", 0.0793, 0.865, 0.8783], ["O", 0.5062, 0.1961, 0.7233], ["N", 0.3932, 0.7804, 0.818], ["Tm", 0.5938, 0.9043, 0.6959], ["O", 0.7007, 0.6238, 0.9097], ["O", 0.2934, 0.9231, 0.865], ["O", 0.1318, 0.9874, 0.7217], ["O", 0.9933, 0.8855, 0.6634], ["O", 0.9322, 0.3293, 0.773], ["La", 0.1517, 0.7376, 0.9472], ["Tm", 0.8616, 0.7751, 0.9361], ["Tm", 0.0357, 0.0524, 0.8212], ["O", 0.4639, 0.4333, 0.6753], ["O", 0.9018, 0.7604, 0.7512], ["O", 0.2594, 0.6039, 0.7677], ["La", 0.8191, 0.9749, 0.8765]]}, "definitions": "The barrier for holes is the channel's valence edge less the insulator's, and that for electrons is the insulator's conduction edge less the channel's. By our own rule, the glass's valence edge passes over one filled level for every 20 anions, which in oxides usually puts it 0.2 to 0.7 eV under the highest, and with nitrogen can put it further. Its conduction edge passes over up to as many empty levels that are spread over fewer than ten atoms.", "run_times": ["r²SCAN and HSE06 on the channel's crystal in our DFT code (4 atoms): 11 s on 16 vCPUs (Intel Xeon).", "melt, quench and vibrations of the glass with PET-MAD, 6 runs (97 atoms): 993 to 2,987 s each on 4 vCPUs (AMD EPYC, Intel Xeon).", "r²SCAN relaxation of the glass in our DFT code, 6 runs (97 atoms): 182 to 923 s each on 16 vCPUs (AMD EPYC, Intel Xeon).", "levels of the glass in our DFT code, once with HSE06 and twice with dielectric-dependent PBE0, 6 runs (97 atoms): 268 to 730 s each on 16 vCPUs (AMD EPYC, Intel Xeon).", "melt and quench of the insulator on the channel with PET-MAD, 10 runs (281 atoms): 1,071 to 1,629 s each on 16 vCPUs (AMD EPYC).", "r²SCAN relaxation of the stack in our DFT code, 10 runs (371 atoms): 504 to 968 s each on 16 vCPUs (AMD EPYC, Intel Xeon)."]}